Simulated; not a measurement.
{"formula": "Sc2Ru2Ga", "space_group": "P4/mbm", "property": "electric field gradients and quadrupole couplings", "method": {"name": "r²SCAN", "program": "dft", "known_error": "In our tests on 74 crystals, 83 quadrupole couplings of various elements lay typically 10% from the measured ones, and within 25% four times in five, though small ones can be far off."}, "notes": ["The gradients are for atoms at rest. Vzz is the tensor's principal value of largest size. A coupling is the size of eQVzz/h, for the isotope's tabulated quadrupole moment Q (Stone, IAEA, INDC(NDS)-0833, 2021)."], "caution": "Some of these results are doubtful; see the notes after them.", "values": {"sites": {"Sc": {"Vzz_1e21_V_per_m2": 3.73, "asymmetry": 0.79, "isotope": "45Sc", "quadrupole_coupling_size_MHz": 19.9, "highest_NQR_line_MHz": 3.97}, "Ru": {"Vzz_1e21_V_per_m2": 7.39, "asymmetry": 0.55, "isotope": "101Ru", "quadrupole_coupling_size_MHz": 82.2, "highest_NQR_line_MHz": 23.4}, "Ga": {"Vzz_1e21_V_per_m2": 13.4, "asymmetry": 0.0, "Vzz_axis": "along c", "isotope": "69Ga", "quadrupole_coupling_size_MHz": 55.5, "highest_NQR_line_MHz": 27.7}}}, "structure": {"cell": {"a": 6.564, "c": 3.992}, "sites": [["Sc", "4g", 0.1717, 0.6717, 0], ["Ru", "4h", 0.3579, 0.8579, 0.5], ["Ga", "2b", 0, 0, 0.5]], "relaxed_in": "r²SCAN", "starting_structure": "a calculated one from the Alexandria database"}, "ground_state": {"method": "r²SCAN", "program": "dft", "energy_above_hull_meV_per_atom": 75, "magnetic_order": "none"}, "notes_on_the_results": {"notes": ["By Löwdin's projections, Ga's p orbital along the axis of Vzz holds 0.73 electrons, and the two across it 0.89 each on average. These counts move charge from anions to cations, so they compare only between sites with like neighbours, and to about 0.03 electron. In our tests an imbalance of under 0.2 electron followed the gradient poorly.", "At Sc and Ru, a coarser mesh of k-points may change the gradient by up to a quarter, or by 0.04 × 10²¹ V/m² where it is small."]}, "run_times": {"this_property": ["r²SCAN single point with electric field gradients (10 atoms, 2,268 k-points): 34 s on 16 vCPUs (Intel Xeon).", "r²SCAN single point with electric field gradients (10 atoms, 1,078 k-points): 33 s on 4 vCPUs (Intel Xeon).", "r²SCAN single point (10 atoms, 504 k-points): 37 s on 4 vCPUs (Intel Xeon).", "Together these used 14 vCPU-minutes."]}}